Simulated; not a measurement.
{"formula": "Mg2Pd8Se", "space_group": "Immm", "property": "optical response and colour of a metal", "method": {"name": "r²SCAN", "program": "dft", "known_error": "In our tests on 21 metals, its reflectance near 633 nm missed the measured one by 4 percentage points in the median, but by 19 to 28 in copper, TiN and AuAl₂, and in an earlier test by 38 in VN."}, "notes": ["The spectrum is that of independent particles, without local fields or spin–orbit coupling. The free electrons' damping isn't calculated, but taken as 0.1 eV. The transitions between bands are smeared by 0.1 eV, and their lifetimes, which would smooth peaks and dips, are left out.", "A reflectance is a flat surface's at normal incidence, and the colour is that of its mirror reflection in daylight. They and ε are means over polarisations. The film is free-standing and has that mean ε, and the sunlight is AM1.5G. The sphere is far smaller than the wavelength, and a value for a range is a mean over photon energy.", "The lowest plasmon is taken as the first energy at which ε₁ rises through zero with an ε₂ under 2, or under 5 if that zero is sharp."], "values": {"unscreened_plasma_energy_of_free_electrons_eV": 3.56, "least_unscreened_plasma_energy_over_polarisations_eV": 3.45, "polarisation_of_plasmon_and_onset": "none, as they are those of the mean ε", "lowest_plasmon_eV": null, "interband_onset_eV": null, "reflectance_percent": {"450 nm": 52, "550 nm": 57, "633 nm": 56, "650 nm": 57}, "permittivity_at_633_nm": {"ε1": -2.8, "ε2": 19}, "interband_ε2": {"0.5 eV": 59, "0.75 eV": 49, "1 eV": 41, "1.25 eV": 30, "1.5 eV": 23, "2 eV": 18, "3 eV": 11, "5 eV": 5.5}, "plasmonic_quality_−ε1/ε2_at_633_nm": 0.15, "colour_CIELAB": {"L*": 80, "a*": -2, "b*": 4, "C*": 4}, "sunlight_absorbed_by_an_opaque_piece_percent": 40, "daylight_through_a_10_nm_film_percent": 25, "width_of_hyperbolic_range_eV": 0.0, "absorption_of_a_small_sphere_in_water_um2_per_um3": {"400 to 700 nm": 19, "700 to 1350 nm": 5.2}, "mean_interband_ε2_from_800_to_2500_nm": 40}, "structure": {"cell": {"a": 4.504, "b": 5.675, "c": 13.592}, "sites": [["Mg", "4i", 0, 0, 0.1884], ["Pd", "4g", 0, 0.2438, 0], ["Pd", "4j", 0.5, 0, 0.3148], ["Pd", "8l", 0, 0.2611, 0.3605], ["Se", "2c", 0.5, 0.5, 0]], "relaxed_in": "r²SCAN", "starting_structure": "a calculated one from the Alexandria database"}, "ground_state": {"method": "r²SCAN", "program": "dft", "energy_above_hull_meV_per_atom": 70, "magnetic_order": "none"}, "notes_on_the_results": {"notes": ["The free electrons' plasma energy is 3.56 eV (3.6 along a, 3.4 along b and 3.6 along c). The mean ε₁ first rises through zero at 7.53 eV, but with an ε₂ of 2.7 that is too damped to count as a plasmon. With such a loss a zero counts only if its width is under a fifth of its energy, and this one's width is 4.84 eV. The mean ε has no plasmon up to 24 eV.", "The mean ε₂ of the transitions between bands is already over 1 at 0.3 eV, the lowest energy that is looked at, so no onset is given.", "At 633 nm, depending on the polarisation, it reflects 57% along a, 58% along b and 53% along c, a contrast of 5 points.", "The absorption of a small sphere of it in water has no strong, clear peak between 0.5 and 5 eV, but rises to 85 μm² per μm³ by 5 eV. The sphere's plasmon needs ε₁ near −3.5 and a small ε₂.", "From 6.78 eV to 8 eV, the highest that is looked at, ε₁ is negative for one polarisation and positive for another, and that is the widest of several such stretches. But to count as hyperbolic it has to be larger in size than ε₂ in both, and no such range is 0.05 eV wide. Within that stretch it comes nearest at 7.47 eV, where ε is 0.21 + 2.7i along a, −0.23 + 3.0i along b and −0.16 + 2.7i along c."]}, "run_times": {"this_property": ["r²SCAN single point with independent-particle optics (11 atoms, 432 k-points, 184 bands, k·p interpolation between the k-points): 4.4 min on 4 vCPUs (AMD EPYC)."]}}